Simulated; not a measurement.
{"formula": "Rb4PbO4", "space_group": "P-1", "property": "infrared spectrum", "method": {"name": "r²SCAN, from the harmonic vibrations at Γ and the Born charges", "program": "dft", "known_error": "In our tests of r²SCAN on 200 measured infrared and Raman lines of 41 crystals, half of the frequencies were within 1.6% and nine in ten within 7%, soft ones worst, but no intensity was compared with a measurement."}, "notes": ["By symmetry, the optical modes are 27Ag, seen in Raman spectra alone; and 24Au, seen in infrared spectra alone.", "Only a few kinds of bond are examined in naming a mode's motion, so it may also stretch others.", "The lines are at their harmonic, transverse frequencies. Stability away from Γ wasn't calculated. Intensities are areas, averaged over directions and for a mole of the formula as it's written. A relative one has the largest as 100, and is null where symmetry forbids the line. Only the main shares of the kinetic energy are given.", "The values leave out spin–orbit coupling.", "The remaining notes are on the crystal's structure and ground state.", "The gap in r²SCAN is typically 20 to 30% too narrow, by our tests."], "caution": "Some of these results are doubtful; see the notes after them.", "structure": {"cell": {"a": 6.861, "b": 6.887, "c": 10.253, "alpha": 71.52, "beta": 78.94, "gamma": 66.95}, "sites": [["Rb", "2i", 0.2168, 0.4636, 0.1191], ["Rb", "2i", 0.2407, 0.2627, 0.5303], ["Rb", "2i", 0.2513, 0.9164, 0.3333], ["Rb", "2i", 0.2774, 0.0077, 0.9407], ["Pb", "2i", 0.2789, 0.6544, 0.7466], ["O", "2i", 0.0319, 0.8008, 0.8794], ["O", "2i", 0.121, 0.6645, 0.5893], ["O", "2i", 0.4648, 0.3413, 0.8545], ["O", "2i", 0.4707, 0.8457, 0.6899]], "relaxed_in": "r²SCAN", "starting_structure": "a calculated one from the Materials Cloud three-dimensional crystals database, as copied in the data set Massive Atomic Diversity"}, "values": {"infrared_active_lines": 24, "strongest_line_cm-1": 488, "its_intensity_km_per_mol": 531, "total_intensity_km_per_mol": 3031, "highest_polar_longitudinal_frequency_cm-1": 565, "lines": [{"frequency_cm-1": 40, "symmetry": "Ag", "relative_intensity": null, "raman_active": true, "kinetic_energy": "Rb 82%"}, {"frequency_cm-1": 46, "symmetry": "Ag", "relative_intensity": null, "raman_active": true, "kinetic_energy": "Rb 79%"}, {"frequency_cm-1": 49, "symmetry": "Au", "relative_intensity": 1, "raman_active": false, "kinetic_energy": "Rb 93%"}, {"frequency_cm-1": 53, "symmetry": "Ag", "relative_intensity": null, "raman_active": true, "kinetic_energy": "Rb 58%, Pb 35%"}, {"frequency_cm-1": 53, "symmetry": "Ag", "relative_intensity": null, "raman_active": true, "kinetic_energy": "Rb 58%, Pb 34%"}, {"frequency_cm-1": 61, "symmetry": "Au", "relative_intensity": 1, "raman_active": false, "kinetic_energy": "Rb 92%"}, {"frequency_cm-1": 61, "symmetry": "Ag", "relative_intensity": null, "raman_active": true, "kinetic_energy": "Rb 46%, Pb 46%"}, {"frequency_cm-1": 64, "symmetry": "Au", "relative_intensity": 2, "raman_active": false, "kinetic_energy": "Rb 85%"}, {"frequency_cm-1": 66, "symmetry": "Ag", "relative_intensity": null, "raman_active": true, "kinetic_energy": "Rb 85%"}, {"frequency_cm-1": 70, "symmetry": "Ag", "relative_intensity": null, "raman_active": true, "kinetic_energy": "Rb 78%, Pb 17%"}, {"frequency_cm-1": 70, "symmetry": "Au", "relative_intensity": 1, "raman_active": false, "kinetic_energy": "Rb 87%"}, {"frequency_cm-1": 73, "symmetry": "Au", "relative_intensity": 2, "raman_active": false, "kinetic_energy": "Rb 89%"}, {"frequency_cm-1": 77, "symmetry": "Ag", "relative_intensity": null, "raman_active": true, "kinetic_energy": "Rb 86%"}, {"frequency_cm-1": 79, "symmetry": "Au", "relative_intensity": 2, "raman_active": false, "kinetic_energy": "Rb 79%"}, {"frequency_cm-1": 87, "symmetry": "Ag", "relative_intensity": null, "raman_active": true, "kinetic_energy": "Rb 95%"}, {"frequency_cm-1": 88, "symmetry": "Au", "relative_intensity": 3, "raman_active": false, "kinetic_energy": "Rb 89%"}, {"frequency_cm-1": 91, "symmetry": "Ag", "relative_intensity": null, "raman_active": true, "kinetic_energy": "Rb 62%, Pb 31%"}, {"frequency_cm-1": 93, "symmetry": "Au", "relative_intensity": 0, "raman_active": false, "kinetic_energy": "Rb 96%"}, {"frequency_cm-1": 93, "symmetry": "Ag", "relative_intensity": null, "raman_active": true, "kinetic_energy": "Rb 91%"}, {"frequency_cm-1": 96, "symmetry": "Au", "relative_intensity": 13, "raman_active": false, "kinetic_energy": "Rb 53%, Pb 40%"}, {"frequency_cm-1": 102, "symmetry": "Au", "relative_intensity": 9, "raman_active": false, "kinetic_energy": "Rb 71%, Pb 18%"}, {"frequency_cm-1": 103, "symmetry": "Ag", "relative_intensity": null, "raman_active": true, "kinetic_energy": "Rb 81%"}, {"frequency_cm-1": 107, "symmetry": "Au", "relative_intensity": 7, "raman_active": false, "kinetic_energy": "Rb 67%, Pb 28%"}, {"frequency_cm-1": 114, "symmetry": "Ag", "relative_intensity": null, "raman_active": true, "kinetic_energy": "Rb 80%"}, {"frequency_cm-1": 121, "symmetry": "Ag", "relative_intensity": null, "raman_active": true, "kinetic_energy": "Rb 91%"}, {"frequency_cm-1": 122, "symmetry": "Au", "relative_intensity": 10, "raman_active": false, "kinetic_energy": "Rb 77%, Pb 15%"}, {"frequency_cm-1": 124, "symmetry": "Ag", "relative_intensity": null, "raman_active": true, "kinetic_energy": "Rb 80%"}, {"frequency_cm-1": 148, "symmetry": "Ag", "relative_intensity": null, "raman_active": true, "kinetic_energy": "O 77%, Rb 21%", "motion": "turns PbO₄ groups"}, {"frequency_cm-1": 149, "symmetry": "Au", "relative_intensity": 0, "raman_active": false, "kinetic_energy": "O 79%, Rb 17%", "motion": "turns PbO₄ groups"}, {"frequency_cm-1": 153, "symmetry": "Au", "relative_intensity": 1, "raman_active": false, "kinetic_energy": "O 77%, Rb 21%", "motion": "turns PbO₄ groups"}, {"frequency_cm-1": 164, "symmetry": "Ag", "relative_intensity": null, "raman_active": true, "kinetic_energy": "O 86%", "motion": "turns PbO₄ groups"}, {"frequency_cm-1": 172, "symmetry": "Ag", "relative_intensity": null, "raman_active": true, "kinetic_energy": "O 88%", "motion": "turns PbO₄ groups"}, {"frequency_cm-1": 173, "symmetry": "Au", "relative_intensity": 3, "raman_active": false, "kinetic_energy": "O 93%", "motion": "turns PbO₄ groups"}, {"frequency_cm-1": 196, "symmetry": "Au", "relative_intensity": 60, "raman_active": false, "kinetic_energy": "O 89%", "motion": "bends PbO₄ groups"}, {"frequency_cm-1": 207, "symmetry": "Ag", "relative_intensity": null, "raman_active": true, "kinetic_energy": "O 96%", "motion": "bends PbO₄ groups"}, {"frequency_cm-1": 210, "symmetry": "Au", "relative_intensity": 67, "raman_active": false, "kinetic_energy": "O 91%", "motion": "bends PbO₄ groups"}, {"frequency_cm-1": 223, "symmetry": "Ag", "relative_intensity": null, "raman_active": true, "kinetic_energy": "O 92%", "motion": "bends PbO₄ groups"}, {"frequency_cm-1": 229, "symmetry": "Ag", "relative_intensity": null, "raman_active": true, "kinetic_energy": "O 93%", "motion": "bends PbO₄ groups"}, {"frequency_cm-1": 230, "symmetry": "Au", "relative_intensity": 38, "raman_active": false, "kinetic_energy": "O 92%", "motion": "bends PbO₄ groups"}, {"frequency_cm-1": 248, "symmetry": "Au", "relative_intensity": 44, "raman_active": false, "kinetic_energy": "O 93%", "motion": "bends PbO₄ groups"}, {"frequency_cm-1": 255, "symmetry": "Ag", "relative_intensity": null, "raman_active": true, "kinetic_energy": "O 97%", "motion": "bends PbO₄ groups"}, {"frequency_cm-1": 274, "symmetry": "Ag", "relative_intensity": null, "raman_active": true, "kinetic_energy": "O 95%", "motion": "bends PbO₄ groups"}, {"frequency_cm-1": 278, "symmetry": "Au", "relative_intensity": 14, "raman_active": false, "kinetic_energy": "O 98%", "motion": "bends PbO₄ groups"}, {"frequency_cm-1": 488, "symmetry": "Au", "relative_intensity": 100, "raman_active": false, "kinetic_energy": "O 92%", "motion": "stretches Pb–O antisymmetrically"}, {"frequency_cm-1": 491, "symmetry": "Ag", "relative_intensity": null, "raman_active": true, "kinetic_energy": "O 92%", "motion": "stretches Pb–O antisymmetrically"}, {"frequency_cm-1": 493, "symmetry": "Au", "relative_intensity": 94, "raman_active": false, "kinetic_energy": "O 93%", "motion": "stretches Pb–O antisymmetrically"}, {"frequency_cm-1": 499, "symmetry": "Ag", "relative_intensity": null, "raman_active": true, "kinetic_energy": "O 92%", "motion": "stretches Pb–O antisymmetrically"}, {"frequency_cm-1": 512, "symmetry": "Au", "relative_intensity": 93, "raman_active": false, "kinetic_energy": "O 92%", "motion": "stretches Pb–O antisymmetrically"}, {"frequency_cm-1": 533, "symmetry": "Ag", "relative_intensity": null, "raman_active": true, "kinetic_energy": "O 92%", "motion": "stretches Pb–O antisymmetrically"}, {"frequency_cm-1": 558, "symmetry": "Ag", "relative_intensity": null, "raman_active": true, "kinetic_energy": "O 100%", "motion": "stretches Pb–O symmetrically"}, {"frequency_cm-1": 559, "symmetry": "Au", "relative_intensity": 3, "raman_active": false, "kinetic_energy": "O 100%", "motion": "stretches Pb–O symmetrically"}]}, "ground_state": {"method": "r²SCAN", "program": "dft", "energy_above_hull_meV_per_atom": 0, "magnetic_order": "none"}, "notes_on_the_results": {"notes": ["The second strongest line, at 493 cm⁻¹, is 94% as strong as the strongest, so a small error could make them change places.", "The Born charges, as means over directions and each element's atoms, are 1.19 for Rb, 2.75 for Pb and −1.88 for O. A line's dipole needn't follow from the mean Born charges, since their principal values run from 0.89 to 1.43 for Rb and from −2.56 to −1.50 for O."]}, "run_times": {"this_property": ["r²SCAN DFPT Γ-point phonons, permittivity and Born charges with their ground state (18 atoms, 40 k-points, further k-points of its own for the field's response): 83 s on 16 vCPUs (AMD EPYC)."]}}